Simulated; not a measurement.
{"formula": "Ba4Ga2O7", "space_group": "P2_1/c", "property": "electronic permittivity and Born charges", "method": {"name": "HSE06 perturbation theory, with the ions held, on the structure from r²SCAN", "program": "dft", "known_error": "In our tests of HSE06 on 19 crystals without moments, the electronic permittivity was typically 2% from the measured one, and at worst 35% too low."}, "notes": ["The indices and the reflectance, at normal incidence, hold well below the gap and above the vibrations, and the polarisability is by Clausius and Mossotti's relation. A single permittivity is a mean over directions, and the single index and the reflectance follow from the mean electronic permittivity. The principal indices are listed lowest first, and the birefringence is their spread.", "Tensors have x along a and y in the plane of a and b, and a Born tensor is that of the atom at its site's listed position, with a row for each direction of the field. An element's sites are numbered in the structure's order.", "The structure's stability wasn't tested in HSE06.", "The remaining notes are on the crystal's structure and ground state.", "The gap in r²SCAN is typically 20 to 30% too narrow, by our tests."], "structure": {"cell": {"a": 17.72, "b": 10.683, "c": 7.293, "beta": 98.77}, "sites": [["Ba", "4e", 0.0773, 0.0841, 0.6754], ["Ba", "4e", 0.0964, 0.7144, 0.5066], ["Ba", "4e", 0.2452, 0.2142, 0.9566], ["Ba", "4e", 0.2503, 0.5452, 0.7945], ["Ba", "4e", 0.4043, 0.7365, 0.5486], ["Ba", "4e", 0.4194, 0.1044, 0.6696], ["Ga", "4e", 0.0661, 0.0737, 0.2036], ["Ga", "4e", 0.2652, 0.5599, 0.299], ["Ga", "4e", 0.4106, 0.071, 0.187], ["O", "2a", 0, 0, 0], ["O", "4e", 0.0064, 0.6559, 0.1816], ["O", "4e", 0.1001, 0.5682, 0.8381], ["O", "4e", 0.1418, 0.1848, 0.1793], ["O", "4e", 0.1827, 0.5344, 0.4186], ["O", "4e", 0.2609, 0.0613, 0.6176], ["O", "4e", 0.2842, 0.7196, 0.2319], ["O", "4e", 0.3445, 0.1773, 0.2837], ["O", "4e", 0.3524, 0.0023, 0.9682], ["O", "4e", 0.4254, 0.5638, 0.8481], ["O", "4e", 0.4946, 0.1603, 0.1497]], "relaxed_in": "r²SCAN", "starting_structure": "a measured one from the Crystallography Open Database"}, "values": {"electronic_permittivity": 3.5, "refractive_index": 1.87, "principal_refractive_indices": [1.862, 1.869, 1.882], "birefringence": 0.02, "reflectance_below_the_gap": 0.092, "electronic_polarisability_Å3_per_formula_unit": 24.7, "electronic_permittivity_tensor": [[3.49, 0, -0.01], [0, 3.54, 0], [-0.01, 0, 3.47]], "born_charges_e": [{"site": "Ba1", "mean": 2.69, "tensor": [[2.65, 0.13, 0.19], [0.15, 2.76, -0.13], [0.11, -0.15, 2.66]]}, {"site": "Ba2", "mean": 2.73, "tensor": [[2.52, -0.33, -0.14], [-0.26, 3.13, 0.04], [-0.17, -0.01, 2.55]]}, {"site": "Ba3", "mean": 2.71, "tensor": [[2.64, 0.1, -0.15], [0.14, 2.77, -0.11], [-0.17, -0.01, 2.73]]}, {"site": "Ba4", "mean": 2.66, "tensor": [[2.64, 0.09, -0.03], [0.1, 2.62, -0.25], [-0.04, -0.22, 2.72]]}, {"site": "Ba5", "mean": 2.7, "tensor": [[2.67, 0.15, -0.23], [0.1, 2.67, -0.05], [-0.25, -0.15, 2.77]]}, {"site": "Ba6", "mean": 2.63, "tensor": [[2.89, -0.1, -0.15], [-0.05, 2.51, 0.03], [-0.09, 0.03, 2.5]]}, {"site": "Ga1", "mean": 2.63, "tensor": [[2.81, 0.16, 0.08], [0.13, 2.69, 0.1], [0.13, 0.18, 2.41]]}, {"site": "Ga2", "mean": 2.61, "tensor": [[2.52, 0.11, -0.08], [0.05, 2.76, -0.05], [0.07, -0.05, 2.54]]}, {"site": "Ga3", "mean": 2.59, "tensor": [[2.64, 0.12, 0.1], [0.17, 2.65, -0.01], [0.11, 0.06, 2.49]]}, {"site": "O1", "mean": -2.27, "tensor": [[-2.05, -0.1, -0.39], [-0.06, -2.03, -0.42], [-0.55, -0.61, -2.72]]}, {"site": "O2", "mean": -2.32, "tensor": [[-2.34, -0.37, 0.17], [-0.44, -2.25, 0.12], [0.25, 0.16, -2.38]]}, {"site": "O3", "mean": -2.3, "tensor": [[-2.21, -0.11, 0.05], [-0.08, -2.55, -0.25], [0.07, -0.3, -2.14]]}, {"site": "O4", "mean": -2.26, "tensor": [[-2.55, -0.28, 0.09], [-0.27, -2.4, 0.01], [0.12, -0.03, -1.82]]}, {"site": "O5", "mean": -2.29, "tensor": [[-2.6, 0.21, 0.14], [0.24, -2.1, -0.21], [0.06, -0.23, -2.18]]}, {"site": "O6", "mean": -2.3, "tensor": [[-1.9, 0, 0.11], [-0.02, -2.34, 0.19], [0.13, 0.27, -2.67]]}, {"site": "O7", "mean": -2.24, "tensor": [[-2.05, -0.1, 0.07], [-0.12, -2.8, 0.1], [0.09, 0.17, -1.88]]}, {"site": "O8", "mean": -2.29, "tensor": [[-2.38, 0.24, 0.22], [0.29, -2.29, -0.08], [0.24, -0.12, -2.2]]}, {"site": "O9", "mean": -2.28, "tensor": [[-2.14, -0.11, -0.46], [-0.15, -2.11, -0.24], [-0.58, -0.32, -2.59]]}, {"site": "O10", "mean": -2.3, "tensor": [[-2.11, -0.19, 0.02], [-0.03, -2.54, -0.29], [0.05, -0.3, -2.24]]}, {"site": "O11", "mean": -2.24, "tensor": [[-2.64, -0.4, 0.2], [-0.37, -2.16, 0.08], [0.14, 0.05, -1.91]]}]}, "ground_state": {"method": "r²SCAN", "program": "dft", "energy_above_hull_meV_per_atom": 0, "magnetic_order": "none"}, "run_times": {"this_property": ["HSE06 single point (78 atoms, 4 k-points): 2.1 min on 16 vCPUs (AMD EPYC).", "HSE06 DFPT permittivity and Born charges with their ground state (78 atoms, 4 k-points, further k-points of its own for the field's response): 10 min on 32 vCPUs (AMD EPYC).", "Together these used 6.0 vCPU-hours."]}}